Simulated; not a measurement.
{"formula": "C10H7N3S2", "space_group": "P2_1/m", "property": "electric field gradients and quadrupole couplings", "method": {"name": "r²SCAN+rVV10", "program": "dft", "known_error": "In our tests on 74 crystals, 83 quadrupole couplings of various elements lay typically 10% from the measured ones, and within 25% four times in five, though small ones can be far off."}, "notes": ["The gradients are for atoms at rest. Vzz is the tensor's principal value of largest size. A coupling is the size of eQVzz/h, for the isotope's tabulated quadrupole moment Q (Stone, IAEA, INDC(NDS)-0833, 2021). A site's number counts its element's sites in the structure's order.", "Our tests had no ²H, and no ¹⁴N in a molecule. Where water or a CH₃, NH₃ or NH₄ group turns, a measured coupling is an average, and can be far smaller.", "The remaining notes are on the crystal's structure and ground state.", "In a crystal of molecules, the gap in r²SCAN+rVV10 was typically 35 to 45% narrower than by G₀W₀ in our tests."], "structure": {"cell": {"a": 5.627, "b": 6.899, "c": 12.923, "beta": 98.4}, "sites": [["C", "2e", 0.0193, 0.25, 0.0696], ["C", "2e", 0.1927, 0.25, 0.9123], ["C", "2e", 0.2074, 0.25, 0.2761], ["C", "2e", 0.3388, 0.25, 0.8257], ["C", "2e", 0.6318, 0.25, 0.4138], ["C", "2e", 0.8495, 0.25, 0.4855], ["C", "4f", 0.3129, 0.0739, 0.3101], ["C", "4f", 0.4739, 0.5733, 0.621], ["H", "2e", 0.53, 0.25, 0.8547], ["H", "4f", 0.2284, 0.5605, 0.281], ["H", "4f", 0.2937, 0.1219, 0.7773], ["H", "4f", 0.3856, 0.0609, 0.5944], ["N", "2e", 0.0252, 0.25, 0.5445], ["N", "2e", 0.858, 0.25, 0.986], ["N", "2e", 0.9584, 0.25, 0.8965], ["S", "2e", 0.3127, 0.25, 0.0439], ["S", "2e", 0.9269, 0.25, 0.1928]], "relaxed_in": "r²SCAN+rVV10", "starting_structure": "a measured one from the Crystallography Open Database"}, "values": {"sites": {"C1": {"Vzz_1e21_V_per_m2": -1.32, "asymmetry": 0.46}, "C2": {"Vzz_1e21_V_per_m2": -2.65, "asymmetry": 0.04}, "C3": {"Vzz_1e21_V_per_m2": -2.75, "asymmetry": 0.33}, "C4": {"Vzz_1e21_V_per_m2": 1.53, "asymmetry": 0.44}, "C5": {"Vzz_1e21_V_per_m2": -2.16, "asymmetry": 0.29}, "C6": {"Vzz_1e21_V_per_m2": -3.68, "asymmetry": 0.03}, "C7": {"Vzz_1e21_V_per_m2": 3.23, "asymmetry": 0.15}, "C8": {"Vzz_1e21_V_per_m2": 3.16, "asymmetry": 0.28}, "H1": {"Vzz_1e21_V_per_m2": 2.75, "asymmetry": 0.04, "isotope": "2H", "quadrupole_coupling_size_MHz": 0.19, "highest_NQR_line_MHz": 0.144}, "H2": {"Vzz_1e21_V_per_m2": 2.78, "asymmetry": 0.07, "isotope": "2H", "quadrupole_coupling_size_MHz": 0.192, "highest_NQR_line_MHz": 0.148}, "H3": {"Vzz_1e21_V_per_m2": 2.79, "asymmetry": 0.04, "isotope": "2H", "quadrupole_coupling_size_MHz": 0.193, "highest_NQR_line_MHz": 0.146}, "H4": {"Vzz_1e21_V_per_m2": 2.77, "asymmetry": 0.07, "isotope": "2H", "quadrupole_coupling_size_MHz": 0.192, "highest_NQR_line_MHz": 0.147}, "N1": {"Vzz_1e21_V_per_m2": -7.91, "asymmetry": 0.06, "Vzz_axis": "towards a neighbouring C", "isotope": "14N", "quadrupole_coupling_size_MHz": 3.91, "highest_NQR_line_MHz": 2.99}, "N2": {"Vzz_1e21_V_per_m2": -8.56, "asymmetry": 0.6, "Vzz_axis": "at 46° to its shortest bond (to C)", "isotope": "14N", "quadrupole_coupling_size_MHz": 4.23, "highest_NQR_line_MHz": 3.81}, "N3": {"Vzz_1e21_V_per_m2": -8.63, "asymmetry": 0.51, "Vzz_axis": "at 45° to its shortest bond (to C)", "isotope": "14N", "quadrupole_coupling_size_MHz": 4.27, "highest_NQR_line_MHz": 3.74}, "S1": {"Vzz_1e21_V_per_m2": 15.7, "asymmetry": 0.59, "isotope": "33S", "quadrupole_coupling_size_MHz": 26.4, "highest_NQR_line_MHz": 13.9}, "S2": {"Vzz_1e21_V_per_m2": -26.0, "asymmetry": 0.66, "isotope": "33S", "quadrupole_coupling_size_MHz": 43.6, "highest_NQR_line_MHz": 23.3}}}, "ground_state": {"method": "r²SCAN+rVV10", "program": "dft", "energy_above_hull_meV_per_atom": 294, "magnetic_order": "none"}, "notes_on_the_results": {"notes": ["By Löwdin's projections, N1's p orbital along the axis of Vzz holds 1.49 electrons, and the two across it 1.11 each on average; N2's p orbital along the axis of Vzz holds 1.54 electrons, and the two across it 1.12 each on average; N3's p orbital along the axis of Vzz holds 1.54 electrons, and the two across it 1.12 each on average. These counts move charge from anions to cations, so they compare only between sites with like neighbours, and to about 0.03 electron. In our tests such counts followed large changes of a gradient, but not always those of about 10%.", "The remaining notes are on the crystal's structure and ground state.", "Its volume ends 5% smaller than in the measured structure from which it began. The calculation leaves out thermal and zero-point expansion."]}, "run_times": {"this_property": ["r²SCAN+rVV10 single point with electric field gradients (44 atoms, 84 k-points): 19 s on 16 vCPUs (AMD EPYC).", "r²SCAN+rVV10 single point (44 atoms, 84 k-points): 24 s on 16 vCPUs (AMD EPYC).", "Together these used 11 vCPU-minutes."]}}